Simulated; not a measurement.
{"material": "amorphous Zr₀.₈Si₀.₂O₂ on 4H-SiC", "family": "amorphous insulators on GaN and silicon carbide", "design": {"channel": "4H-SiC", "host": "Zr", "guest": "Si", "share": 0.2, "nitrogen": 0}, "what": "band alignment of amorphous Zr₀.₈Si₀.₂O₂ on 4H-SiC(0001)", "method": "The line-up is the mean of 10 stacks in r²SCAN, and the insulator's edges are the median of 6 vibrating cells in dielectric-dependent PBE0. All were quenched with the learned potential PET-MAD. The channel's edges are HSE06's, with spin–orbit coupling. The code is our DFT code, but for the channel's lattice and spin–orbit shift and the permittivity, which are VASP's. The interfaces are abrupt, with no interlayer. A stack has a gap if r²SCAN gives it over 0.3 eV at its one k-point. The others are averaged in, and the barriers are unsound if they are the majority. The optical permittivity is from r²SCAN in VASP.", "check_against_measurements": {"summary": "Barriers for holes were compared with 18 photoemission values from three groups, mostly of simple oxides on GaN. A change of insulator within one group's values was 0.63 eV off, against 1.03 eV for predicting no change, but among the metal oxides alone it was hardly better than predicting no change. Barriers for electrons failed the same check (1.6 eV off, no better than no change), and oxynitrides, the interface's own dipole and the other properties are unchecked.", "properties": {"barrier for holes": {"bar": "missed, with an error in a change of 0.63 eV, where 0.5 was allowed and predicting no change gives 1.03", "least_change_taken_as_resolved": "0.65 eV"}}, "failed": {"barrier for electrons": "an error in a change of 1.63 eV, against a bar of 0.50 and 1.60 for predicting no change"}}, "known_limit": "Against 12 measured cases on GaN and SiC, ten of this method's conduction edges were within about 0.8 eV, as often high as low. MgO's was about 3 eV too low, and that of an oxide of Al and Ti 1.5 eV too high. So a change in the barrier for electrons between insulators was no better than predicting none.", "caveats": ["By our own rule, a cell is partly crystallised if its cations' strongest Bragg peak is over half a perfect crystal's. Glassy ones have 0.15 to 0.4 of it, and some lie between.", "The hybrid's gaps of these glasses can miss those of real films by about 2 eV either way. Silica's is 9.9 eV against a measured 8.9 (Afanas'ev and Stesmans, 2000), and MgO's barriers on GaN are 2.3 eV for holes and 0.1 for electrons, against a measured 1.2 and 2.8 (Supardan and colleagues, 2019)."], "percent_of_stacks_with_a_gap": 100.0, "channel_gap_ev": 3.137, "values": {"electron_barrier_ev": 0.823, "hole_barrier_ev": 2.142, "insulator_gap_ev": 6.102, "density_g_cm3": 4.483, "optical_permittivity": 3.846}, "standard_errors_of_sampling": {"electron_barrier_ev": 0.107, "hole_barrier_ev": 0.093, "insulator_gap_ev": 0.053, "density_g_cm3": 0.054, "optical_permittivity": 0.056}, "partly_crystallised_but_counted_with_the_rest": {"stacks": "1 of 10", "cells_of_the_glass": "0 of 6"}, "definitions": "The barrier for holes is the channel's valence edge less the insulator's, and that for electrons is the insulator's conduction edge less the channel's. By our own rule, the glass's valence edge passes over one filled level for every 20 anions, which in oxides usually puts it 0.2 to 0.7 eV under the highest, and with nitrogen can put it further. Its conduction edge passes over up to as many empty levels that are spread over fewer than ten atoms.", "run_times": ["r²SCAN and HSE06 on the channel's crystal in our DFT code (8 atoms): 8 s on 16 vCPUs (Intel Xeon).", "melt, quench and vibrations of the glass with PET-MAD, 6 runs (105 atoms): 1,976 to 2,163 s each on 4 vCPUs (AMD EPYC).", "r²SCAN relaxation of the glass in our DFT code, 6 runs (105 atoms): 172 to 545 s each on 16 vCPUs (AMD EPYC, Intel Xeon).", "levels of the glass in our DFT code, once with HSE06 and twice with dielectric-dependent PBE0, 6 runs (105 atoms): 219 to 463 s each on 16 vCPUs (AMD EPYC, Intel Xeon).", "melt and quench of the insulator on the channel with PET-MAD, 10 runs (270 atoms): 1,200 to 1,370 s each on 16 vCPUs (AMD EPYC).", "r²SCAN relaxation of the stack in our DFT code, 10 runs (366 atoms): 164 to 608 s each on 16 vCPUs (AMD EPYC, Intel Xeon)."]}